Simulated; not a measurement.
{"formula": "Sc5Zn", "space_group": "C2/m", "property": "Bader charges", "method": {"name": "r²SCAN, with Bader's analysis of the density", "program": "our DFT code", "known_error": "In our tests on over 100 crystals, our DFT code's and VASP's mean charges of an element differed by 0.01 e in the median, and by about 0.3 e at most, in perchlorates, where our DFT code's match a calculation with all the electrons."}, "notes": ["A Bader charge is not an oxidation state: in a salt it's usually smaller, and in an alloy it also counts how the atoms share the space.", "Our own script averages the atoms' charges, and gives any maximum of the density on a bond between two like atoms of a non-metal or metalloid to those atoms.", "Electrons between the atoms, as in an electride, count as an atom's unless the density has a maximum there."], "caution": "Some of these results are doubtful; see the notes after them.", "structure": {"cell": {"a": 11.271, "b": 3.385, "c": 7.834, "beta": 112.73}, "sites": [["Sc", "2a", 0, 0, 0], ["Sc", "4i", 0.3289, 0, 0.1982], ["Sc", "4i", 0.358, 0, 0.6369], ["Zn", "2c", 0, 0, 0.5]], "relaxed_in": "r²SCAN", "starting_structure": "a calculated one from the Alexandria database"}, "values": {"mean_charges_e": {"Sc": null, "Zn": -2.13}, "mean_basin_volumes_Å3": {"Sc": 20.2, "Zn": 30.7}, "electrons_outside_the_atoms_per_formula_unit": null}, "ground_state": {"method": "r²SCAN", "program": "our DFT code", "energy_above_hull_meV_per_atom": 64, "magnetic_order": "antiferromagnetic", "kind_of_order_is_decided_in_this_method": false}, "notes_on_the_results": {"notes": ["The density has maxima away from the nuclei, whose 0.77 electrons per formula unit belong to no atom.", "Some are so faint that a small change of the density could remove them. Sc has +0.58 e with them and about +0.43 without, so its charge is not settled.", "The basins leave out 4% of the cell, where the density is under 0.001 electrons per bohr³ or belongs to no atom.", "The remaining notes are on the crystal's structure and ground state.", "The magnetic order is undecided, since the lowest states are too close to rank with confidence. DFT often gives a metal weak moments that the real one lacks, so this one's may not be real."]}, "run_times": {"this_property": ["Our DFT code, r²SCAN single point with Bader charges, 2 runs (12 atoms, 405 k-points, spin-polarised): 2.0 to 4.2 min each on 16 vCPUs (AMD EPYC)."]}}